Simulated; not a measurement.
{"formula": "CdZnGe2P4", "space_group": "I-4", "property": "point defect", "of": {"defect": "interstitial H"}, "method": {"name": "r²SCAN supercell at one k-point, searched from several starting structures in PBEsol, corrected for its size, and set against HSE06's band edges", "program": "VASP 6.6.1, with our DFT code for the band edges and the permittivity, and pydefect 0.10.1 for the correction", "known_error": "This sort of defect wasn't checked systematically, but donors' levels deeper than 0.1 eV were 0.4 eV from measured ones on average, and anion vacancies' 0.6 eV; formation energies were 0.5 eV off for Schottky and Frenkel pairs, nearly all in halides, and a like calculation of neutral oxygen vacancies was 0.8 eV off."}, "notes": ["Charges from +1 to −1 were calculated, in a supercell of 48 atoms whose images lie 10.4 Å apart. There, at one mean-value k-point, away from Γ, VASP relaxed ten defect structures with PBEsol, and then, with r²SCAN, the best at each charge that the defect held. A relaxation stops, often at its first step in the second functional, once it is predicted to gain under 4 meV more in the first or 8 meV in the second, and that gain is counted. One that runs out of steps may have up to 50 meV left. The size correction (after Kumagai and Oba) uses a static permittivity of 12.8 to 12.9 by axis.", "H₂ is taken as no richer than at 1000 K and 1 bar, and all else is at 0 K.", "Only its likeliest places were calculated, so a lower one may have been missed. Only the nearest neighbours are listed, so longer bonds may be left out.", "The remaining notes are on the crystal's structure and ground state.", "The gap in r²SCAN is typically 20 to 30% too narrow, by our tests."], "values": {"host_band_gap_eV": 1.84, "stable_charges": [1, -1], "transition_levels": [{"charges": "+1/-1", "above_valence_band_eV": 1.31, "below_conduction_band_eV": 0.54}], "formation_energy_with_fermi_level_at_valence_band_top_eV": {"+1": 0.65, "0": 2.33, "-1": 3.27}, "formation_energy_with_fermi_level_in_mid_gap_eV": 1.57, "growth_for_these_energies": {"favours_the_defect": "most", "chemical_potentials_from_elements_at_0_K_eV": {"H": -0.71}, "in_equilibrium_with": ["H₂ gas at 1000 K and 1 bar"]}, "capture_of_a_carrier": {"charge_before": -1, "captures": "hole", "zero_phonon_line_eV": 0.94, "relaxation_energy_eV": 0.26, "mean_phonon_energy_meV": 34, "huang_rhys_factor": 7.7, "classical_barrier_to_nonradiative_capture_eV": 0.44, "emission_peak_if_radiative_eV": 0.68, "emission_width_at_300_K_eV": 0.29}}, "structure": {"cell": {"a": 5.594, "c": 10.817}, "sites": [["Cd", "2a", 0, 0, 0], ["Zn", "2c", 0, 0.5, 0.25], ["Ge", "2b", 0, 0, 0.5], ["Ge", "2d", 0, 0.5, 0.75], ["P", "8g", 0.2311, 0.2379, 0.6302]], "relaxed_in": "r²SCAN", "starting_structure": "a calculated one from the Open Quantum Materials Database"}, "ground_state": {"method": "r²SCAN", "program": "our DFT code", "energy_above_hull_meV_per_atom": 12, "magnetic_order": "none"}, "notes_on_the_results": {"notes": ["Aligned by the mean electrostatic potential, HSE06's valence-band top lies 0.27 eV below r²SCAN's, and its conduction-band bottom 0.19 eV above r²SCAN's, whose gap is 1.38 eV with the supercell's settings. Unless it is said below, a deep level stays put while those edges move, so its depth changes by that edge's shift.", "The level (+1/−1) takes more than one electron at once (negative U), and there the charge 0 lies 0.37 eV higher.", "At a charge of +1, it has 1 P at 1.43 Å. At a charge of −1, it has 1 P at 1.42 Å.", "At a charge of −1 the defect can capture a hole from the valence-band top, which frees 0.94 eV. The atoms then move, by 3.0 amu^½ Å in mass-weighted distance, and give 0.26 eV to phonons, so the emission peaks at 0.68 eV. Of that relaxation, 0.02 eV is the correction for the cell's size, mostly for the ions' polarisation beyond it. The motion and its forces are only those within the cell. By the forces that set off that motion, the phonons' mean energy is 34 meV, and so the Huang–Rhys factor is 7.7. That makes the band 0.22 eV wide at half its height in the cold, and 0.29 eV at 300 K. The two states' parabolas cross 0.44 eV up, which is the classical barrier to capture without light. Any error in HSE06's gap passes into these energies. This capture is at the level (0/−1), 0.94 eV above the valence-band top and 0.90 eV below the conduction-band bottom. That isn't among the levels above, since the state at a charge of 0 misses being stable by 0.37 eV where it comes nearest. In that state, with one unpaired electron and 38% of the atoms' spin on one Ge, it has 1 P at 1.42 Å. Stiff modes rule the phonons' mean energy, so the Huang–Rhys factor is a lower bound. In our tests in GaN, this method's emission peaks were 0.15 to 0.9 eV too low.", "H is bonded at −1 as it is at +1, so it isn't a hydride there, and the two electrons are on the host."]}, "run_times": {"this_property": ["Our DFT code, r²SCAN single point (8 atoms, 4×4×4 k-mesh): 5 s on 4 vCPUs (Intel Xeon 6975P-C).", "Our DFT code, HSE06 single point with band energies (8 atoms, 5×5×5 k-mesh, bands at 2 k-points): 71 s on 16 vCPUs (AMD EPYC).", "Our DFT code, r²SCAN single point with band energies (8 atoms, 128 k-points, bands at 4 k-points): 6 s on 4 vCPUs (AMD EPYC).", "Our DFT code, r²SCAN DFPT Γ-point phonons, permittivity and Born charges with their ground state (8 atoms, 128 k-points, 9×9×9 k-mesh for the density and further k-points of its own for the field's response): 1.7 min on 16 vCPUs (AMD EPYC).", "pydefect, finite-size charge corrections, 11 runs: 2 to 3 s each on 4 vCPUs (AMD EPYC), summing to 29 s.", "Its runs, timed or not, include those on the perfect crystal, and any on an element, but not those behind its hull of competing phases."]}}